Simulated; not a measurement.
{"material": "amorphous Al₀.₇Sc₀.₃O₁.₂₉N₀.₁₄ on GaN", "family": "amorphous insulators on GaN and silicon carbide", "design": {"channel": "GaN", "host": "Al", "guest": "Sc", "share": 0.3, "nitrogen": 0.1}, "what": "one periodic stack of amorphous Al₀.₇Sc₀.₃O₁.₂₉N₀.₁₄ and GaN(0001), with two interfaces", "formula": "Al35Ga120Sc15H18N128O72", "method": "Quenched from the melt with the learned potential PET-MAD, and partly relaxed in r²SCAN with the channel's inner planes held. The barriers use this stack's line-up, HSE06 edges for the channel, and dielectric-dependent PBE0 edges for the vibrating glass. The channel is two mirrored halves, whose backs are capped with hydrogen and face each other across a gap.", "check_against_measurements": {"summary": "Barriers for holes were compared with 18 photoemission values from three groups, mostly of simple oxides on GaN. A change of insulator within one group's values was 0.63 eV off, against 1.03 eV for predicting no change, but among the metal oxides alone it was hardly better than predicting no change. Barriers for electrons failed the same check (1.6 eV off, no better than no change), and oxynitrides, the interface's own dipole and the other properties are unchecked.", "properties": {"barrier for holes": {"bar": "missed, with an error in a change of 0.63 eV, where 0.5 was allowed and predicting no change gives 1.03", "least_change_taken_as_resolved": "0.65 eV"}}, "failed": {"barrier for electrons": "an error in a change of 1.63 eV, against a bar of 0.50 and 1.60 for predicting no change"}}, "known_limit": "Against 12 measured cases on GaN and SiC, ten of this method's conduction edges were within about 0.8 eV, as often high as low. MgO's was about 3 eV too low, and that of an oxide of Al and Ti 1.5 eV too high. So a change in the barrier for electrons between insulators was no better than predicting none.", "caveats": ["By our own rule, a cell is partly crystallised if its cations' strongest Bragg peak is over half a perfect crystal's. Glassy ones have 0.15 to 0.4 of it, and some lie between.", "The hybrid's gaps of these glasses can miss those of real films by about 2 eV either way. Silica's is 9.9 eV against a measured 8.9 (Afanas'ev and Stesmans, 2000), and MgO's barriers on GaN are 2.3 eV for holes and 0.1 for electrons, against a measured 1.2 and 2.8 (Supardan and colleagues, 2019)."], "against_photoemission": "This very pair wasn't compared. In the check's Al₂O₃ on GaN, the insulator's conduction edge over the channel's valence edge is 0.13 eV above the median of 3 series of measurements (whose values span 0.8 eV), and the barrier for holes is within 0.1 eV of the median of 2 series of measurements (whose values span 0.8 eV). Nitrogen moves the valence edge, and this design may miss by another amount.", "quench_ps": 13.8, "partly_crystallised": false, "strongest_bragg_peak_of_the_cations": 0.261, "barriers_ev": {"electrons": 1.849, "holes": 0.967}, "r2scan_gap_at_one_k_point_ev": 2.131, "largest_force_left_ev_angstrom": 0.093, "structure_from_learned_potential": {"lattice_angstrom": [[9.567, 5.524, 0.0], [-9.567, 5.524, 0.0], [0.0, 0.0, 45.605]], "sites_fractional": [["Ga", 0.0025, 0.5093, 0.615], ["Ga", 0.1632, 0.8337, 0.6143], ["Ga", 0.9998, 0.0063, 0.6147], ["Ga", 0.1686, 0.3371, 0.6179], ["Ga", 0.3376, 0.6726, 0.6145], ["Ga", 0.3305, 0.1672, 0.6129], ["Ga", 0.5011, 0.5052, 0.614], ["Ga", 0.6719, 0.8382, 0.6159], ["Ga", 0.4987, 0.0055, 0.6155], ["Ga", 0.6689, 0.3388, 0.6151], ["Ga", 0.8339, 0.6697, 0.6146], ["Ga", 0.8327, 0.1739, 0.6146], ["N", 0.1712, 0.6725, 0.6005], ["N", 0.3308, 0.0007, 0.6006], ["N", 0.1656, 0.1716, 0.6009], ["N", 0.3328, 0.5019, 0.6011], ["N", 0.5052, 0.8409, 0.6021], ["N", 0.4999, 0.3356, 0.6013], ["N", 0.6676, 0.6697, 0.6008], ["N", 0.8327, 0.0065, 0.6009], ["N", 0.6649, 0.1704, 0.6012], ["N", 0.8348, 0.5047, 0.6004], ["N", 0.9987, 0.8381, 0.6009], ["N", 0.0039, 0.3404, 0.6021], ["Ga", 0.1673, 0.6672, 0.558], ["Ga", 0.333, 0.9996, 0.558], ["Ga", 0.166, 0.1676, 0.5582], ["Ga", 0.3325, 0.4995, 0.5584], ["Ga", 0.5011, 0.8345, 0.5587], ["Ga", 0.5005, 0.3338, 0.5582], ["Ga", 0.667, 0.6672, 0.5581], ["Ga", 0.8329, 0.0007, 0.5583], ["Ga", 0.6664, 0.167, 0.5583], ["Ga", 0.8338, 0.5007, 0.558], ["Ga", 0.9998, 0.834, 0.5582], ["Ga", 0.0014, 0.3346, 0.5589], ["N", 0.0, 0.5, 0.5442], ["N", 0.1667, 0.8333, 0.5442], ["N", 0.0, 0.0, 0.5442], ["N", 0.1667, 0.3333, 0.5442], ["N", 0.3333, 0.6667, 0.5442], ["N", 0.3333, 0.1667, 0.5442], ["N", 0.5, 0.5, 0.5442], ["N", 0.6667, 0.8333, 0.5442], ["N", 0.5, 0.0, 0.5442], ["N", 0.6667, 0.3333, 0.5442], ["N", 0.8333, 0.6667, 0.5442], ["N", 0.8333, 0.1667, 0.5442], ["Ga", 0.0, 0.5, 0.5013], ["Ga", 0.1667, 0.8333, 0.5013], ["Ga", 0.0, 0.0, 0.5013], ["Ga", 0.1667, 0.3333, 0.5013], ["Ga", 0.3333, 0.6667, 0.5013], ["Ga", 0.3333, 0.1667, 0.5013], ["Ga", 0.5, 0.5, 0.5013], ["Ga", 0.6667, 0.8333, 0.5013], ["Ga", 0.5, 0.0, 0.5013], ["Ga", 0.6667, 0.3333, 0.5013], ["Ga", 0.8333, 0.6667, 0.5013], ["Ga", 0.8333, 0.1667, 0.5013], ["N", 0.1667, 0.6667, 0.4873], ["N", 0.3333, 1.0, 0.4873], ["N", 0.1667, 0.1667, 0.4873], ["N", 0.3333, 0.5, 0.4873], ["N", 0.5, 0.8333, 0.4873], ["N", 0.5, 0.3333, 0.4873], ["N", 0.6667, 0.6667, 0.4873], ["N", 0.8333, 1.0, 0.4873], ["N", 0.6667, 0.1667, 0.4873], ["N", 0.8333, 0.5, 0.4873], ["N", 0.0, 0.8333, 0.4873], ["N", 1.0, 0.3333, 0.4873], ["Ga", 0.1667, 0.6667, 0.4444], ["Ga", 0.3333, 1.0, 0.4444], ["Ga", 0.1667, 0.1667, 0.4444], ["Ga", 0.3333, 0.5, 0.4444], ["Ga", 0.5, 0.8333, 0.4444], ["Ga", 0.5, 0.3333, 0.4444], ["Ga", 0.6667, 0.6667, 0.4444], ["Ga", 0.8333, 1.0, 0.4444], ["Ga", 0.6667, 0.1667, 0.4444], ["Ga", 0.8333, 0.5, 0.4444], ["Ga", 0.0, 0.8333, 0.4444], ["Ga", 1.0, 0.3333, 0.4444], ["N", 0.0, 0.5, 0.4303], ["N", 0.1667, 0.8333, 0.4303], ["N", 0.0, 0.0, 0.4303], ["N", 0.1667, 0.3333, 0.4303], ["N", 0.3333, 0.6667, 0.4303], ["N", 0.3333, 0.1667, 0.4303], ["N", 0.5, 0.5, 0.4303], ["N", 0.6667, 0.8333, 0.4303], ["N", 0.5, 0.0, 0.4303], ["N", 0.6667, 0.3333, 0.4303], ["N", 0.8333, 0.6667, 0.4303], ["N", 0.8333, 0.1667, 0.4303], ["Ga", 0.0, 0.5, 0.3874], ["Ga", 0.1667, 0.8333, 0.3874], ["Ga", 0.0, 0.0, 0.3874], ["Ga", 0.1667, 0.3333, 0.3874], ["Ga", 0.3333, 0.6667, 0.3874], ["Ga", 0.3333, 0.1667, 0.3874], ["Ga", 0.5, 0.5, 0.3874], ["Ga", 0.6667, 0.8333, 0.3874], ["Ga", 0.5, 0.0, 0.3874], ["Ga", 0.6667, 0.3333, 0.3874], ["Ga", 0.8333, 0.6667, 0.3874], ["Ga", 0.8333, 0.1667, 0.3874], ["N", 0.1667, 0.6667, 0.3734], ["N", 0.3333, 1.0, 0.3734], ["N", 0.1667, 0.1667, 0.3734], ["N", 0.3333, 0.5, 0.3734], ["N", 0.5, 0.8333, 0.3734], ["N", 0.5, 0.3333, 0.3734], ["N", 0.6667, 0.6667, 0.3734], ["N", 0.8333, 1.0, 0.3734], ["N", 0.6667, 0.1667, 0.3734], ["N", 0.8333, 0.5, 0.3734], ["N", 0.0, 0.8333, 0.3734], ["N", 1.0, 0.3333, 0.3734], ["H", 0.3333, 1.0, 0.351], ["H", 0.1667, 0.1667, 0.351], ["H", 0.3333, 0.5, 0.351], ["H", 0.5, 0.8333, 0.351], ["H", 0.6667, 0.6667, 0.351], ["H", 0.6667, 0.1667, 0.351], ["H", 0.8333, 0.5, 0.351], ["H", 0.0, 0.8333, 0.351], ["H", 1.0, 0.3333, 0.351], ["Ga", 0.0004, 0.5017, 0.0006], ["Ga", 0.1711, 0.8337, 0.9992], ["Ga", 0.9996, 0.998, 0.0028], ["Ga", 0.1693, 0.3345, 0.0025], ["Ga", 0.3291, 0.666, 0.0012], ["Ga", 0.3343, 0.1635, 0.0004], ["Ga", 0.4984, 0.5002, 0.0011], ["Ga", 0.6717, 0.832, 0.0007], ["Ga", 0.5019, 0.9997, 0.9981], ["Ga", 0.6735, 0.3287, 0.9984], ["Ga", 0.8291, 0.6571, 0.9992], ["Ga", 0.8325, 0.1582, 0.9989], ["N", 0.1654, 0.6675, 0.0154], ["N", 0.3359, 0.9993, 0.0142], ["N", 0.1698, 0.1664, 0.0151], ["N", 0.3338, 0.5011, 0.0156], ["N", 0.5018, 0.8323, 0.0123], ["N", 0.5037, 0.3323, 0.0116], ["N", 0.6671, 0.6634, 0.0147], ["N", 0.8336, 0.997, 0.0159], ["N", 0.668, 0.1621, 0.0139], ["N", 0.8318, 0.4958, 0.0148], ["N", 0.9987, 0.8273, 0.0123], ["N", 0.9984, 0.3308, 0.0126], ["Ga", 0.1663, 0.667, 0.0574], ["Ga", 0.334, 0.9996, 0.0568], ["Ga", 0.1676, 0.1667, 0.0576], ["Ga", 0.3338, 0.5006, 0.0578], ["Ga", 0.5006, 0.8339, 0.0563], ["Ga", 0.5012, 0.3332, 0.0562], ["Ga", 0.6673, 0.6666, 0.0571], ["Ga", 0.833, 1.0, 0.0577], ["Ga", 0.6668, 0.166, 0.0564], ["Ga", 0.8328, 0.4994, 0.057], ["Ga", 0.9998, 0.8315, 0.0564], ["Ga", 0.9989, 0.3328, 0.0565], ["N", 0.0, 0.5, 0.071], ["N", 0.1667, 0.8333, 0.071], ["N", 0.0, 0.0, 0.071], ["N", 0.1667, 0.3333, 0.071], ["N", 0.3333, 0.6667, 0.071], ["N", 0.3333, 0.1667, 0.071], ["N", 0.5, 0.5, 0.071], ["N", 0.6667, 0.8333, 0.071], ["N", 0.5, 0.0, 0.071], ["N", 0.6667, 0.3333, 0.071], ["N", 0.8333, 0.6667, 0.071], ["N", 0.8333, 0.1667, 0.071], ["Ga", 0.0, 0.5, 0.1139], ["Ga", 0.1667, 0.8333, 0.1139], ["Ga", 0.0, 0.0, 0.1139], ["Ga", 0.1667, 0.3333, 0.1139], ["Ga", 0.3333, 0.6667, 0.1139], ["Ga", 0.3333, 0.1667, 0.1139], ["Ga", 0.5, 0.5, 0.1139], ["Ga", 0.6667, 0.8333, 0.1139], ["Ga", 0.5, 0.0, 0.1139], ["Ga", 0.6667, 0.3333, 0.1139], ["Ga", 0.8333, 0.6667, 0.1139], ["Ga", 0.8333, 0.1667, 0.1139], ["N", 0.1667, 0.6667, 0.1279], ["N", 0.3333, 1.0, 0.1279], ["N", 0.1667, 0.1667, 0.1279], ["N", 0.3333, 0.5, 0.1279], ["N", 0.5, 0.8333, 0.1279], ["N", 0.5, 0.3333, 0.1279], ["N", 0.6667, 0.6667, 0.1279], ["N", 0.8333, 1.0, 0.1279], ["N", 0.6667, 0.1667, 0.1279], ["N", 0.8333, 0.5, 0.1279], ["N", 0.0, 0.8333, 0.1279], ["N", 1.0, 0.3333, 0.1279], ["Ga", 0.1667, 0.6667, 0.1708], ["Ga", 0.3333, 1.0, 0.1708], ["Ga", 0.1667, 0.1667, 0.1708], ["Ga", 0.3333, 0.5, 0.1708], ["Ga", 0.5, 0.8333, 0.1708], ["Ga", 0.5, 0.3333, 0.1708], ["Ga", 0.6667, 0.6667, 0.1708], ["Ga", 0.8333, 1.0, 0.1708], ["Ga", 0.6667, 0.1667, 0.1708], ["Ga", 0.8333, 0.5, 0.1708], ["Ga", 0.0, 0.8333, 0.1708], ["Ga", 1.0, 0.3333, 0.1708], ["N", 0.0, 0.5, 0.1849], ["N", 0.1667, 0.8333, 0.1849], ["N", 0.0, 0.0, 0.1849], ["N", 0.1667, 0.3333, 0.1849], ["N", 0.3333, 0.6667, 0.1849], ["N", 0.3333, 0.1667, 0.1849], ["N", 0.5, 0.5, 0.1849], ["N", 0.6667, 0.8333, 0.1849], ["N", 0.5, 0.0, 0.1849], ["N", 0.6667, 0.3333, 0.1849], ["N", 0.8333, 0.6667, 0.1849], ["N", 0.8333, 0.1667, 0.1849], ["Ga", 0.0, 0.5, 0.2278], ["Ga", 0.1667, 0.8333, 0.2278], ["Ga", 0.0, 0.0, 0.2278], ["Ga", 0.1667, 0.3333, 0.2278], ["Ga", 0.3333, 0.6667, 0.2278], ["Ga", 0.3333, 0.1667, 0.2278], ["Ga", 0.5, 0.5, 0.2278], ["Ga", 0.6667, 0.8333, 0.2278], ["Ga", 0.5, 0.0, 0.2278], ["Ga", 0.6667, 0.3333, 0.2278], ["Ga", 0.8333, 0.6667, 0.2278], ["Ga", 0.8333, 0.1667, 0.2278], ["N", 0.1667, 0.6667, 0.2418], ["N", 0.3333, 1.0, 0.2418], ["N", 0.1667, 0.1667, 0.2418], ["N", 0.3333, 0.5, 0.2418], ["N", 0.5, 0.8333, 0.2418], ["N", 0.5, 0.3333, 0.2418], ["N", 0.6667, 0.6667, 0.2418], ["N", 0.8333, 1.0, 0.2418], ["N", 0.6667, 0.1667, 0.2418], ["N", 0.8333, 0.5, 0.2418], ["N", 0.0, 0.8333, 0.2418], ["N", 1.0, 0.3333, 0.2418], ["H", 0.3333, 1.0, 0.2642], ["H", 0.1667, 0.1667, 0.2642], ["H", 0.3333, 0.5, 0.2642], ["H", 0.5, 0.8333, 0.2642], ["H", 0.6667, 0.6667, 0.2642], ["H", 0.6667, 0.1667, 0.2642], ["H", 0.8333, 0.5, 0.2642], ["H", 0.0, 0.8333, 0.2642], ["H", 1.0, 0.3333, 0.2642], ["Al", 0.5113, 0.8818, 0.8432], ["O", 0.1557, 0.8435, 0.6553], ["Al", 0.808, 0.7984, 0.7288], ["O", 0.7163, 0.8226, 0.9614], ["Al", 0.5436, 0.1412, 0.8262], ["O", 0.1656, 0.3296, 0.8638], ["O", 0.5457, 0.8003, 0.8715], ["N", 0.972, 0.82, 0.7022], ["O", 0.0911, 0.5645, 0.8647], ["O", 0.8791, 0.2563, 0.794], ["O", 0.6756, 0.2081, 0.7032], ["Al", 0.3859, 0.054, 0.879], ["O", 0.8002, 0.1419, 0.7443], ["Al", 0.8573, 0.8502, 0.6738], ["O", 0.269, 0.2334, 0.8121], ["O", 0.8449, 0.6827, 0.6559], ["O", 0.5011, 0.2095, 0.751], ["Sc", 0.3604, 0.0052, 0.7621], ["Al", 0.3577, 0.5795, 0.8111], ["O", 0.9936, 0.54, 0.9615], ["O", 0.2112, 0.8487, 0.9592], ["Al", 0.238, 0.0631, 0.8237], ["N", 0.0626, 0.9392, 0.8104], ["O", 0.7789, 0.0042, 0.9073], ["Al", 0.6573, 0.6549, 0.9449], ["O", 0.4012, 0.9435, 0.8538], ["Al", 0.9287, 0.9059, 0.8412], ["O", 0.2554, 0.9474, 0.907], ["O", 0.0183, 0.8073, 0.8636], ["O", 0.225, 0.0886, 0.7481], ["O", 0.6899, 0.8185, 0.6558], ["O", 0.9628, 0.5934, 0.9106], ["O", 0.7753, 0.7793, 0.858], ["N", 0.9237, 0.8385, 0.7607], ["O", 0.4915, 0.1549, 0.9118], ["O", 0.3202, 0.3457, 0.7499], ["O", 0.8393, 0.9637, 0.7062], ["O", 0.4013, 0.5984, 0.7725], ["O", 0.6586, 0.2796, 0.8023], ["Al", 0.8115, 0.3325, 0.6786], ["O", 0.8455, 0.5194, 0.8545], ["N", 0.3497, 0.9896, 0.7077], ["O", 0.4661, 0.0217, 0.6552], ["Sc", 0.7006, 0.1608, 0.9334], ["Al", 0.8515, 0.9685, 0.9407], ["O", 0.5418, 0.2171, 0.8594], ["O", 0.4378, 0.3756, 0.8817], ["O", 0.3785, 0.0583, 0.8052], ["O", 0.038, 0.1477, 0.7703], ["Al", 0.1666, 0.1737, 0.9489], ["O", 0.8435, 0.5031, 0.6988], ["O", 0.4899, 0.5393, 0.961], ["Al", 0.0037, 0.6897, 0.678], ["O", 0.4959, 0.4929, 0.6554], ["O", 0.6752, 0.6705, 0.7047], ["O", 0.284, 0.6306, 0.962], ["O", 0.8562, 0.4426, 0.7621], ["Al", 0.3462, 0.3284, 0.6685], ["O", 0.8366, 0.201, 0.6551], ["Sc", 0.328, 0.7893, 0.7193], ["Sc", 0.9778, 0.1773, 0.6777], ["O", 0.5573, 0.9089, 0.7027], ["Sc", 0.9808, 0.1964, 0.8872], ["Al", 0.5318, 0.053, 0.692], ["Al", 0.3534, 0.0226, 0.9405], ["Al", 0.9466, 0.9773, 0.7861], ["O", 0.209, 0.3406, 0.9619], ["O", 0.1788, 0.4981, 0.8125], ["O", 0.9086, 0.8604, 0.9158], ["Al", 0.2918, 0.4911, 0.7437], ["Sc", 0.4579, 0.5783, 0.8824], ["O", 0.3132, 0.1592, 0.6545], ["Al", 0.0215, 0.6636, 0.848], ["Sc", 0.8561, 0.4198, 0.8119], ["O", 0.6938, 0.3635, 0.6549], ["N", 0.6414, 0.665, 0.9063], ["O", 0.4475, 0.3369, 0.6994], ["Sc", 0.5152, 0.6977, 0.6824], ["O", 0.9868, 0.0446, 0.8653], ["O", 0.8707, 0.3027, 0.9088], ["O", 0.3523, 0.6679, 0.6547], ["Al", 0.0293, 0.7877, 0.7864], ["Al", 0.8309, 0.4879, 0.9398], ["O", 0.7225, 0.3239, 0.9593], ["O", 0.6404, 0.0478, 0.8279], ["Al", 0.2171, 0.2136, 0.7752], ["Al", 0.2981, 0.9991, 0.6696], ["Al", 0.5149, 0.7841, 0.7734], ["O", 0.502, 0.0258, 0.9579], ["O", 0.4401, 0.8779, 0.7577], ["Al", 0.3133, 0.3185, 0.8515], ["O", 0.7767, 0.6026, 0.9592], ["N", 0.1803, 0.3321, 0.6612], ["Al", 0.1017, 0.4266, 0.8456], ["O", 0.1039, 0.4116, 0.7493], ["N", 0.3395, 0.6013, 0.7112], ["Sc", 0.8218, 0.6656, 0.8897], ["O", 0.4079, 0.5025, 0.8381], ["O", 0.303, 0.139, 0.959], ["N", 0.9093, 0.2977, 0.8499], ["O", 0.8096, 0.1049, 0.9598], ["Al", 0.964, 0.2525, 0.7627], ["O", 0.9748, 0.0116, 0.6549], ["O", 0.009, 0.0356, 0.9633], ["O", 0.019, 0.5471, 0.6546], ["Al", 0.5548, 0.3182, 0.891], ["Al", 0.0845, 0.9035, 0.734], ["Sc", 0.1795, 0.5233, 0.6776], ["Al", 0.3253, 0.5102, 0.9462], ["Al", 0.3867, 0.2431, 0.7314], ["O", 0.0001, 0.6486, 0.8091], ["Al", 0.7096, 0.9791, 0.7263], ["O", 0.3105, 0.5411, 0.9102], ["O", 0.268, 0.1091, 0.861], ["Sc", 0.6689, 0.5015, 0.6824], ["Sc", 0.1496, 0.6738, 0.9358], ["Sc", 0.0891, 0.978, 0.8939], ["Sc", 0.9858, 0.499, 0.7282], ["Al", 0.9022, 0.4356, 0.882], ["O", 0.8511, 0.9946, 0.8148], ["O", 0.4726, 0.77, 0.8121], ["O", 0.9748, 0.3565, 0.6975], ["O", 0.1594, 0.8251, 0.7579], ["Al", 0.8263, 0.1411, 0.8247], ["O", 0.6711, 0.8426, 0.7522], ["O", 0.1115, 0.1573, 0.9133], ["O", 0.7136, 0.4417, 0.9063], ["Al", 0.7072, 0.8382, 0.8877], ["O", 0.1266, 0.6646, 0.7039], ["Sc", 0.6979, 0.2547, 0.7584]]}, "structure_after_r2scan": {"lattice_angstrom": [[9.567, 5.524, 0.0], [-9.567, 5.524, 0.0], [0.0, 0.0, 45.605]], "sites_fractional": [["Ga", 0.0014, 0.5082, 0.6154], ["Ga", 0.1632, 0.8326, 0.6137], ["Ga", 0.9984, 0.0036, 0.615], ["Ga", 0.1674, 0.3348, 0.6181], ["Ga", 0.3365, 0.6701, 0.6149], ["Ga", 0.3299, 0.1657, 0.6131], ["Ga", 0.5005, 0.5032, 0.6143], ["Ga", 0.6708, 0.8358, 0.6161], ["Ga", 0.498, 0.0032, 0.6153], ["Ga", 0.668, 0.3361, 0.6153], ["Ga", 0.8329, 0.6673, 0.6149], ["Ga", 0.8314, 0.1713, 0.6145], ["N", 0.1707, 0.6709, 0.6005], ["N", 0.3307, 0.9999, 0.6004], ["N", 0.1646, 0.1692, 0.601], ["N", 0.3323, 0.5002, 0.6012], ["N", 0.5042, 0.8385, 0.6022], ["N", 0.4994, 0.3339, 0.6014], ["N", 0.667, 0.6676, 0.6009], ["N", 0.832, 0.0043, 0.6009], ["N", 0.664, 0.1684, 0.6011], ["N", 0.8338, 0.5028, 0.6006], ["N", 0.9977, 0.8359, 0.6009], ["N", 0.0028, 0.3391, 0.6023], ["Ga", 0.1673, 0.6669, 0.5581], ["Ga", 0.3331, 0.9998, 0.5579], ["Ga", 0.1658, 0.1674, 0.5584], ["Ga", 0.3325, 0.4993, 0.5586], ["Ga", 0.501, 0.8342, 0.5589], ["Ga", 0.5005, 0.3337, 0.5584], ["Ga", 0.6669, 0.6669, 0.5583], ["Ga", 0.8328, 0.0004, 0.5584], ["Ga", 0.6663, 0.1669, 0.5583], ["Ga", 0.8337, 0.5006, 0.5582], ["Ga", 0.9994, 0.8337, 0.5582], ["Ga", 0.0014, 0.3347, 0.5591], ["N", 0.0, 0.5, 0.5442], ["N", 0.1667, 0.8333, 0.5442], ["N", 0.0, 0.0, 0.5442], ["N", 0.1667, 0.3333, 0.5442], ["N", 0.3333, 0.6667, 0.5442], ["N", 0.3333, 0.1667, 0.5442], ["N", 0.5, 0.5, 0.5442], ["N", 0.6667, 0.8333, 0.5442], ["N", 0.5, 0.0, 0.5442], ["N", 0.6667, 0.3333, 0.5442], ["N", 0.8333, 0.6667, 0.5442], ["N", 0.8333, 0.1667, 0.5442], ["Ga", 0.0, 0.5, 0.5013], ["Ga", 0.1667, 0.8333, 0.5013], ["Ga", 0.0, 0.0, 0.5013], ["Ga", 0.1667, 0.3333, 0.5013], ["Ga", 0.3333, 0.6667, 0.5013], ["Ga", 0.3333, 0.1667, 0.5013], ["Ga", 0.5, 0.5, 0.5013], ["Ga", 0.6667, 0.8333, 0.5013], ["Ga", 0.5, 0.0, 0.5013], ["Ga", 0.6667, 0.3333, 0.5013], ["Ga", 0.8333, 0.6667, 0.5013], ["Ga", 0.8333, 0.1667, 0.5013], ["N", 0.1667, 0.6667, 0.4873], ["N", 0.3333, 1.0, 0.4873], ["N", 0.1667, 0.1667, 0.4873], ["N", 0.3333, 0.5, 0.4873], ["N", 0.5, 0.8333, 0.4873], ["N", 0.5, 0.3333, 0.4873], ["N", 0.6667, 0.6667, 0.4873], ["N", 0.8333, 1.0, 0.4873], ["N", 0.6667, 0.1667, 0.4873], ["N", 0.8333, 0.5, 0.4873], ["N", 0.0, 0.8333, 0.4873], ["N", 1.0, 0.3333, 0.4873], ["Ga", 0.1667, 0.6667, 0.4444], ["Ga", 0.3333, 1.0, 0.4444], ["Ga", 0.1667, 0.1667, 0.4444], ["Ga", 0.3333, 0.5, 0.4444], ["Ga", 0.5, 0.8333, 0.4444], ["Ga", 0.5, 0.3333, 0.4444], ["Ga", 0.6667, 0.6667, 0.4444], ["Ga", 0.8333, 1.0, 0.4444], ["Ga", 0.6667, 0.1667, 0.4444], ["Ga", 0.8333, 0.5, 0.4444], ["Ga", 0.0, 0.8333, 0.4444], ["Ga", 1.0, 0.3333, 0.4444], ["N", 0.0, 0.5, 0.4303], ["N", 0.1667, 0.8333, 0.4303], ["N", 0.0, 0.0, 0.4303], ["N", 0.1667, 0.3333, 0.4303], ["N", 0.3333, 0.6667, 0.4303], ["N", 0.3333, 0.1667, 0.4303], ["N", 0.5, 0.5, 0.4303], ["N", 0.6667, 0.8333, 0.4303], ["N", 0.5, 0.0, 0.4303], ["N", 0.6667, 0.3333, 0.4303], ["N", 0.8333, 0.6667, 0.4303], ["N", 0.8333, 0.1667, 0.4303], ["Ga", 0.0, 0.5, 0.3874], ["Ga", 0.1667, 0.8333, 0.3874], ["Ga", 0.0, 0.0, 0.3874], ["Ga", 0.1667, 0.3333, 0.3874], ["Ga", 0.3333, 0.6667, 0.3874], ["Ga", 0.3333, 0.1667, 0.3874], ["Ga", 0.5, 0.5, 0.3874], ["Ga", 0.6667, 0.8333, 0.3874], ["Ga", 0.5, 0.0, 0.3874], ["Ga", 0.6667, 0.3333, 0.3874], ["Ga", 0.8333, 0.6667, 0.3874], ["Ga", 0.8333, 0.1667, 0.3874], ["N", 0.1667, 0.6667, 0.3734], ["N", 0.3333, 1.0, 0.3734], ["N", 0.1667, 0.1667, 0.3734], ["N", 0.3333, 0.5, 0.3734], ["N", 0.5, 0.8333, 0.3734], ["N", 0.5, 0.3333, 0.3734], ["N", 0.6667, 0.6667, 0.3734], ["N", 0.8333, 1.0, 0.3734], ["N", 0.6667, 0.1667, 0.3734], ["N", 0.8333, 0.5, 0.3734], ["N", 0.0, 0.8333, 0.3734], ["N", 1.0, 0.3333, 0.3734], ["H", 0.3333, 1.0, 0.351], ["H", 0.1667, 0.1667, 0.351], ["H", 0.3333, 0.5, 0.351], ["H", 0.5, 0.8333, 0.351], ["H", 0.6667, 0.6667, 0.351], ["H", 0.6667, 0.1667, 0.351], ["H", 0.8333, 0.5, 0.351], ["H", 0.0, 0.8333, 0.351], ["H", 1.0, 0.3333, 0.351], ["Ga", 0.0001, 0.5017, 0.0005], ["Ga", 0.1708, 0.833, 0.9991], ["Ga", 0.9988, 0.9977, 0.0026], ["Ga", 0.1688, 0.334, 0.0023], ["Ga", 0.3286, 0.6654, 0.0012], ["Ga", 0.3337, 0.1628, 0.0004], ["Ga", 0.4981, 0.5, 0.0012], ["Ga", 0.6714, 0.8317, 0.0005], ["Ga", 0.5014, 0.9997, 0.9983], ["Ga", 0.6738, 0.329, 0.9985], ["Ga", 0.8287, 0.657, 0.9992], ["Ga", 0.8316, 0.1574, 0.9986], ["N", 0.1652, 0.6672, 0.0154], ["N", 0.3355, 0.9992, 0.0143], ["N", 0.1693, 0.1661, 0.015], ["N", 0.3333, 0.5005, 0.0156], ["N", 0.5016, 0.832, 0.0123], ["N", 0.5033, 0.332, 0.0117], ["N", 0.6668, 0.6632, 0.0147], ["N", 0.8332, 0.9966, 0.0158], ["N", 0.668, 0.1622, 0.0139], ["N", 0.8319, 0.4961, 0.0149], ["N", 0.9987, 0.8274, 0.0123], ["N", 0.9981, 0.3305, 0.0125], ["Ga", 0.1662, 0.667, 0.0573], ["Ga", 0.3339, 0.9996, 0.0568], ["Ga", 0.1675, 0.1668, 0.0575], ["Ga", 0.3336, 0.5005, 0.0577], ["Ga", 0.5005, 0.8339, 0.0561], ["Ga", 0.5012, 0.3331, 0.056], ["Ga", 0.6672, 0.6666, 0.0571], ["Ga", 0.8329, 0.0, 0.0576], ["Ga", 0.6668, 0.166, 0.0563], ["Ga", 0.8328, 0.4995, 0.057], ["Ga", 0.9997, 0.8314, 0.0562], ["Ga", 0.9988, 0.3327, 0.0563], ["N", 0.0, 0.5, 0.071], ["N", 0.1667, 0.8333, 0.071], ["N", 0.0, 0.0, 0.071], ["N", 0.1667, 0.3333, 0.071], ["N", 0.3333, 0.6667, 0.071], ["N", 0.3333, 0.1667, 0.071], ["N", 0.5, 0.5, 0.071], ["N", 0.6667, 0.8333, 0.071], ["N", 0.5, 0.0, 0.071], ["N", 0.6667, 0.3333, 0.071], ["N", 0.8333, 0.6667, 0.071], ["N", 0.8333, 0.1667, 0.071], ["Ga", 0.0, 0.5, 0.1139], ["Ga", 0.1667, 0.8333, 0.1139], ["Ga", 0.0, 0.0, 0.1139], ["Ga", 0.1667, 0.3333, 0.1139], ["Ga", 0.3333, 0.6667, 0.1139], ["Ga", 0.3333, 0.1667, 0.1139], ["Ga", 0.5, 0.5, 0.1139], ["Ga", 0.6667, 0.8333, 0.1139], ["Ga", 0.5, 0.0, 0.1139], ["Ga", 0.6667, 0.3333, 0.1139], ["Ga", 0.8333, 0.6667, 0.1139], ["Ga", 0.8333, 0.1667, 0.1139], ["N", 0.1667, 0.6667, 0.1279], ["N", 0.3333, 1.0, 0.1279], ["N", 0.1667, 0.1667, 0.1279], ["N", 0.3333, 0.5, 0.1279], ["N", 0.5, 0.8333, 0.1279], ["N", 0.5, 0.3333, 0.1279], ["N", 0.6667, 0.6667, 0.1279], ["N", 0.8333, 1.0, 0.1279], ["N", 0.6667, 0.1667, 0.1279], ["N", 0.8333, 0.5, 0.1279], ["N", 0.0, 0.8333, 0.1279], ["N", 1.0, 0.3333, 0.1279], ["Ga", 0.1667, 0.6667, 0.1708], ["Ga", 0.3333, 1.0, 0.1708], ["Ga", 0.1667, 0.1667, 0.1708], ["Ga", 0.3333, 0.5, 0.1708], ["Ga", 0.5, 0.8333, 0.1708], ["Ga", 0.5, 0.3333, 0.1708], ["Ga", 0.6667, 0.6667, 0.1708], ["Ga", 0.8333, 1.0, 0.1708], ["Ga", 0.6667, 0.1667, 0.1708], ["Ga", 0.8333, 0.5, 0.1708], ["Ga", 0.0, 0.8333, 0.1708], ["Ga", 1.0, 0.3333, 0.1708], ["N", 0.0, 0.5, 0.1849], ["N", 0.1667, 0.8333, 0.1849], ["N", 0.0, 0.0, 0.1849], ["N", 0.1667, 0.3333, 0.1849], ["N", 0.3333, 0.6667, 0.1849], ["N", 0.3333, 0.1667, 0.1849], ["N", 0.5, 0.5, 0.1849], ["N", 0.6667, 0.8333, 0.1849], ["N", 0.5, 0.0, 0.1849], ["N", 0.6667, 0.3333, 0.1849], ["N", 0.8333, 0.6667, 0.1849], ["N", 0.8333, 0.1667, 0.1849], ["Ga", 0.0, 0.5, 0.2278], ["Ga", 0.1667, 0.8333, 0.2278], ["Ga", 0.0, 0.0, 0.2278], ["Ga", 0.1667, 0.3333, 0.2278], ["Ga", 0.3333, 0.6667, 0.2278], ["Ga", 0.3333, 0.1667, 0.2278], ["Ga", 0.5, 0.5, 0.2278], ["Ga", 0.6667, 0.8333, 0.2278], ["Ga", 0.5, 0.0, 0.2278], ["Ga", 0.6667, 0.3333, 0.2278], ["Ga", 0.8333, 0.6667, 0.2278], ["Ga", 0.8333, 0.1667, 0.2278], ["N", 0.1667, 0.6667, 0.2418], ["N", 0.3333, 1.0, 0.2418], ["N", 0.1667, 0.1667, 0.2418], ["N", 0.3333, 0.5, 0.2418], ["N", 0.5, 0.8333, 0.2418], ["N", 0.5, 0.3333, 0.2418], ["N", 0.6667, 0.6667, 0.2418], ["N", 0.8333, 1.0, 0.2418], ["N", 0.6667, 0.1667, 0.2418], ["N", 0.8333, 0.5, 0.2418], ["N", 0.0, 0.8333, 0.2418], ["N", 1.0, 0.3333, 0.2418], ["H", 0.3333, 1.0, 0.2642], ["H", 0.1667, 0.1667, 0.2642], ["H", 0.3333, 0.5, 0.2642], ["H", 0.5, 0.8333, 0.2642], ["H", 0.6667, 0.6667, 0.2642], ["H", 0.6667, 0.1667, 0.2642], ["H", 0.8333, 0.5, 0.2642], ["H", 0.0, 0.8333, 0.2642], ["H", 1.0, 0.3333, 0.2642], ["Al", 0.5074, 0.8774, 0.8431], ["O", 0.1566, 0.8441, 0.6545], ["Al", 0.807, 0.7957, 0.7291], ["O", 0.7151, 0.8207, 0.9614], ["Al", 0.5416, 0.1369, 0.8269], ["O", 0.1645, 0.3247, 0.8638], ["O", 0.5402, 0.7952, 0.8715], ["N", 0.9723, 0.8173, 0.702], ["O", 0.0893, 0.5584, 0.864], ["O", 0.8757, 0.2487, 0.7944], ["O", 0.6694, 0.1847, 0.7031], ["Al", 0.385, 0.0522, 0.8792], ["O", 0.7986, 0.1366, 0.7447], ["Al", 0.8525, 0.8444, 0.6742], ["O", 0.2657, 0.2272, 0.8126], ["O", 0.845, 0.6782, 0.6561], ["O", 0.4999, 0.205, 0.7508], ["Sc", 0.3596, 0.002, 0.7626], ["Al", 0.3565, 0.5752, 0.8109], ["O", 0.9928, 0.5393, 0.9616], ["O", 0.2106, 0.8466, 0.9593], ["Al", 0.2354, 0.057, 0.8242], ["N", 0.0604, 0.9333, 0.8105], ["O", 0.7783, 0.9996, 0.907], ["Al", 0.6559, 0.6527, 0.9449], ["O", 0.3992, 0.9408, 0.8542], ["Al", 0.9262, 0.9005, 0.8414], ["O", 0.2547, 0.9438, 0.9072], ["O", 0.0142, 0.8015, 0.8638], ["O", 0.2244, 0.0846, 0.7479], ["O", 0.6863, 0.8126, 0.6557], ["O", 0.9617, 0.5872, 0.9103], ["O", 0.7718, 0.7755, 0.8582], ["N", 0.9239, 0.8329, 0.7606], ["O", 0.4895, 0.1532, 0.9122], ["O", 0.3176, 0.3418, 0.7511], ["O", 0.8367, 0.9599, 0.7063], ["O", 0.3989, 0.5966, 0.7722], ["O", 0.6566, 0.2736, 0.8028], ["Al", 0.7993, 0.3158, 0.6797], ["O", 0.8431, 0.5128, 0.8552], ["N", 0.3441, 0.9764, 0.7074], ["O", 0.4625, 0.0136, 0.6549], ["Sc", 0.6986, 0.1602, 0.9336], ["Al", 0.8502, 0.9644, 0.9403], ["O", 0.5399, 0.2144, 0.86], ["O", 0.4341, 0.3714, 0.882], ["O", 0.3774, 0.0556, 0.8055], ["O", 0.0352, 0.1409, 0.7706], ["Al", 0.1652, 0.1721, 0.9487], ["O", 0.8212, 0.4752, 0.7015], ["O", 0.4884, 0.538, 0.9611], ["Al", 0.0133, 0.6995, 0.6767], ["O", 0.494, 0.4876, 0.6555], ["O", 0.6774, 0.6697, 0.7043], ["O", 0.2827, 0.629, 0.9622], ["O", 0.8554, 0.4349, 0.7632], ["Al", 0.3443, 0.3251, 0.6688], ["O", 0.8323, 0.1931, 0.6549], ["Sc", 0.3184, 0.7801, 0.7207], ["Sc", 0.9735, 0.1719, 0.6778], ["O", 0.5514, 0.894, 0.7028], ["Sc", 0.9792, 0.191, 0.8872], ["Al", 0.5238, 0.035, 0.6918], ["Al", 0.3519, 0.0203, 0.9406], ["Al", 0.9431, 0.97, 0.7862], ["O", 0.2078, 0.3393, 0.9618], ["O", 0.1771, 0.4901, 0.812], ["O", 0.9085, 0.8561, 0.9166], ["Al", 0.2862, 0.4853, 0.7443], ["Sc", 0.4533, 0.5734, 0.8823], ["O", 0.3134, 0.1569, 0.6547], ["Al", 0.0177, 0.6581, 0.8482], ["Sc", 0.8552, 0.4143, 0.8122], ["O", 0.6909, 0.3557, 0.6551], ["N", 0.6376, 0.6628, 0.9064], ["O", 0.443, 0.3335, 0.7], ["Sc", 0.5117, 0.6929, 0.6829], ["O", 0.9847, 0.0392, 0.8655], ["O", 0.8667, 0.2987, 0.9087], ["O", 0.3492, 0.663, 0.655], ["Al", 0.0282, 0.7824, 0.7864], ["Al", 0.8294, 0.487, 0.9397], ["O", 0.7229, 0.3236, 0.9596], ["O", 0.6386, 0.0435, 0.8286], ["Al", 0.2135, 0.2071, 0.7757], ["Al", 0.2979, 0.997, 0.6696], ["Al", 0.5149, 0.7815, 0.7736], ["O", 0.5003, 0.0252, 0.9583], ["O", 0.4433, 0.8785, 0.7581], ["Al", 0.3116, 0.3134, 0.8514], ["O", 0.7764, 0.6022, 0.9595], ["N", 0.1774, 0.3277, 0.6612], ["Al", 0.1008, 0.4203, 0.8452], ["O", 0.0987, 0.4044, 0.749], ["N", 0.3329, 0.5941, 0.7114], ["Sc", 0.8172, 0.6606, 0.8898], ["O", 0.4068, 0.4978, 0.8379], ["O", 0.3006, 0.1365, 0.9591], ["N", 0.9087, 0.2924, 0.85], ["O", 0.8071, 0.103, 0.9596], ["Al", 0.9615, 0.2459, 0.7631], ["O", 0.9706, 0.0062, 0.655], ["O", 0.0073, 0.0357, 0.9633], ["O", 0.0201, 0.5516, 0.6548], ["Al", 0.5532, 0.3169, 0.8915], ["Al", 0.084, 0.8979, 0.7339], ["Sc", 0.1752, 0.5185, 0.6777], ["Al", 0.3242, 0.5092, 0.9462], ["Al", 0.3865, 0.244, 0.7324], ["O", 0.9974, 0.6432, 0.8093], ["Al", 0.7062, 0.975, 0.7263], ["O", 0.3065, 0.5398, 0.9103], ["O", 0.2656, 0.1049, 0.8613], ["Sc", 0.6686, 0.4966, 0.6826], ["Sc", 0.1491, 0.6711, 0.9356], ["Sc", 0.0866, 0.9725, 0.8941], ["Sc", 0.9771, 0.4901, 0.7279], ["Al", 0.9067, 0.4304, 0.8814], ["O", 0.8492, 0.9884, 0.8151], ["O", 0.4701, 0.7656, 0.8121], ["O", 0.9696, 0.3488, 0.6969], ["O", 0.16, 0.8201, 0.7579], ["Al", 0.8244, 0.1347, 0.8249], ["O", 0.6706, 0.8387, 0.7523], ["O", 0.1107, 0.1536, 0.9132], ["O", 0.7064, 0.4431, 0.9081], ["Al", 0.7018, 0.8339, 0.8873], ["O", 0.1185, 0.6583, 0.7041], ["Sc", 0.6957, 0.2479, 0.7595]]}, "definitions": "The barrier for holes is the channel's valence edge less the insulator's, and that for electrons is the insulator's conduction edge less the channel's. By our own rule, the glass's valence edge passes over one filled level for every 20 anions, which in oxides usually puts it 0.2 to 0.7 eV under the highest, and with nitrogen can put it further. Its conduction edge passes over up to as many empty levels that are spread over fewer than ten atoms.", "run_times": ["r²SCAN and HSE06 on the channel's crystal (4 atoms): 11 s on 16 vCPUs (Intel Xeon).", "melt, quench and vibrations of the glass with PET-MAD, 6 runs (119 atoms): 2,479 to 2,746 s each on 4 vCPUs (AMD EPYC).", "r²SCAN relaxation of the glass in the DFT code, 6 runs (119 atoms): 122 to 340 s each on 16 vCPUs (AMD EPYC, Intel Xeon).", "levels of the glass in the DFT code, once with HSE06 and twice with dielectric-dependent PBE0, 6 runs (119 atoms): 233 to 469 s each on 16 vCPUs (AMD EPYC, Intel Xeon).", "melt and quench of the insulator on the channel with PET-MAD, 10 runs (298 atoms): 1,016 to 2,719 s each on 16 vCPUs (AMD EPYC, Intel Xeon).", "r²SCAN relaxation of the stack in the DFT code, 10 runs (388 atoms): 263 to 767 s each on 16 vCPUs (AMD EPYC, Intel Xeon)."]}